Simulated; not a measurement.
{"step": "Ir(Me-amd)(CO)2* → Ir(CH3NC(CH3)NCH2)(CO)2* + H*", "covered_by": "Si*, 12 in the cell, or 7.4 a nm²", "abbreviations": {"Me-amd": "N,N'-dimethylacetamidinate, C4H9N2"}, "face": "Ir(111)", "about": "Part of a network of reactions for the thermal atomic layer deposition of Ir on itself. The slab was cut from the crystal at rev-vdW-DF2's lattice (a = 3.859 Å), and is 11.1 Å thick, with its lowest 67% of atoms held. In rev-vdW-DF2's tests of this slab with Cl, CO and an adatom, a finer k-mesh than the energies' moved an energy of adsorption by up to 0.02 eV (1.0%), a wider cell (where the site was the same) by 0.05 eV (2.3%), and more held layers by 0.06 eV (2.9%), where the percentages are of those energies' mean size.", "method": "Plane-wave PAW DFT in our DFT code. rev-vdW-DF2 made the structures and vibrations, from starts that learned potentials proposed, and r²SCAN+rVV10, optB88-vdW and RPBE are single points on those structures. optB88-vdW is close kin to rev-vdW-DF2, so their agreement shows little. RPBE has no dispersion, so it binds large fragments too weakly, to the slab and to each other. A star marks what is adsorbed. Energies are electronic, with no zero-point energy unless they say so. PET-MAD ran with D3 dispersion. The slab is Ir150, with its lowest 100 atoms held, in a cell of 1.61 nm² by 30 Å, with a dipole correction. Its k-mesh is 2×2 shifted for structures and 3×3 shifted for energies, which are extrapolated from a Gaussian smearing of 0.2 eV. Each energy had a search for lower electronic states. rev-vdW-DF2's also tested for a magnet, and the other methods have spin only where it found one. In a bond or a structure the slab's atoms are marked (s) and the layer's (l), and z is from the slab's highest atom under the layer alone. Atoms count as bonded within 1.22 times the sum of their covalent radii plus 0.1 Å, and hollows of different stacking aren't told apart. Wavenumbers are with the slab held still, so by the reduced mass the stretch of a bond to one of its atoms is too low, by up to about half where that atom is much the lighter. The layer is held still too, so the stretch of a heavy atom's bond to one of its light atoms can be several times too low. The layer serves as the surface. Its atoms stay near their places in the lowest arrangement found in which all touch the slab, and none of the slab's moves by over about 1.8 Å. Each energy is taken against that layer alone. Whatever the equation names is added to the whole layer. Whether such a layer would form, or last at a process's temperature, isn't tested here. Each reactant and product is at its lowest found, in a cell of its own with the whole layer.", "the_layer_alone_in_rev-vdW-DF2": {"copies_by_their_bonds": {"Si to 3 Ir": 12}, "contacts_of_bonding_length_between_copies": {"Si–Si": 10}}, "search": "The learned potential PET-MAD began 18 scans and 40 guesses with the bonds half made, and refined the lowest. Another search began from a low pose of Ir(Me-amd)(CO)2* that DFT had relaxed. DFT tried only the lowest few paths, and a lower one may exist. Moves between sites are taken to be faster than the step.", "known_errors": ["Against 15 barriers of small molecules on Ru, Rh, Ir and NiAl, derived from measurements (three are those of functionals that match molecular beams, one of them RPBE), the mean absolute error was 0.41 eV (46% of the mean size) in rev-vdW-DF2, 0.50 (55%) in r²SCAN+rVV10, 0.35 (39%) in optB88-vdW and 0.16 (18%) in RPBE. On average rev-vdW-DF2 put the 7 from the gas 0.56 eV (77%) too low, the 5 splittings on the surface 0.29 eV (31%) too low and the 3 recombinations 0.28 eV (22%) too high. In rev-vdW-DF2, 29 differences between them of over 0.2 eV (0.87 on average) were 58% off, and 86% had the right sign. So rev-vdW-DF2 missed our pass mark (0.2 eV and 25%, with differences under 50% off and 85% right in sign). RPBE met it. Trends between faces are barely tested. No measured case had a halogen, a precursor or a large ligand, or was on Mo or a silicide.", "In all 26 whole reactions that were checked against tabulated enthalpies (of metal halides, carbonyls and RuO₄), all four methods put the way from the gaseous precursor to the film too far uphill, by a mean 1.6 to 1.9 eV a molecule (47% to 57% of the mean size). Their spread doesn't show this error, and how it's shared among the steps is unknown.", "That check is of clean faces. Among spectators only two values were checked, water's binding among O on Ru and CO's barrier to burning among O on Rh (with 0.44 of a layer, against the measured 0.5), and the mean absolute error was 0.18 eV (20% of the mean size) in rev-vdW-DF2, 0.33 (37%) in r²SCAN+rVV10, 0.18 (21%) in optB88-vdW and 0.27 (30%) in RPBE. These are too few for a pass.", "A lower arrangement may exist. A fragment that is no step's reactant has seldom had such a start.", "Of 161 random states and tops on covered faces, a search twice as long from another seed found one lower by over 0.1 eV for 29 (18%), by 1.12 eV at most, and only a higher one for 25. It found one for 1 of the 2 that had none.", "In 14 random cases with no spin in the narrower cells, VASP's r²SCAN+rVV10 gave the saddles' heights over their two ends within 0.008 eV of this program's on average (1.0% of their mean size), and 0.04 eV at worst."], "outcome": "The top is a saddle that was converged on DFT's forces, with a negative curvature along its mode. DFT relaxations from its two sides gave the structures before and after it. Those could stop at 0.05 eV/Å, so either may be a shelf and no true minimum.", "top_above_the_reactants_eV": {"covered": {"rev-vdW-DF2": 1.27, "r²SCAN+rVV10": 1.33, "optB88-vdW": 1.07, "RPBE": 0.9, "range": "0.43 eV, 38% of their mean size (0.26 eV without RPBE)"}, "clean": {"rev-vdW-DF2": 0.47, "r²SCAN+rVV10": 0.4, "optB88-vdW": 0.52, "RPBE": 1.27}}, "top_above_the_free_molecule_eV": {"covered": {"rev-vdW-DF2": -1.87, "r²SCAN+rVV10": -2.51, "optB88-vdW": -1.94, "RPBE": -0.16, "range": "2.35 eV, 145% of their mean size (0.64 eV without RPBE)", "signs": "agree"}, "clean": {"rev-vdW-DF2": -2.92, "r²SCAN+rVV10": -3.56, "optB88-vdW": -2.84, "RPBE": -0.19}}, "rise_of_the_top_from_the_clean_face_eV": {"rev-vdW-DF2": 1.05, "r²SCAN+rVV10": 1.05, "optB88-vdW": 0.91, "RPBE": 0.02, "range": "1.03 eV, 136% of their mean size (0.14 eV without RPBE)", "signs": "too near zero to tell"}, "rates": {"about": "By transition-state theory, at kT/h over the highest in free energy of the top and the two sides, with no tunnelling, diffusion or count of equivalent paths. Where two fragments meet, a constant is per site, and is to be multiplied by both coverages. The adsorbate's atoms vibrate harmonically on a rigid slab, with imaginary modes and those under 50 cm⁻¹ raised to that, which understates the entropy of what is loosely bound. They leave out the layer's own vibrations and the entropy of its arrangements. The products apart have no energy here, so no rise to them is counted.", "°C": [200, 300, 400], "forward": {"rev-vdW-DF2_zero_point_change_to_the_top_eV": -0.21, "rev-vdW-DF2_prefactor_over_the_top_at_300_°C_per_s": "9.3e+13", "log10_rate_constant_per_s": {"rev-vdW-DF2": [2.5, 4.6, 6.1], "r²SCAN+rVV10": [1.9, 4.1, 5.6], "optB88-vdW": [4.7, 6.4, 7.6], "RPBE": [6.5, 7.9, 8.9], "range": [4.6, 3.8, 3.3], "range_without_RPBE": [2.8, 2.3, 2.0]}}, "from_the_gas": {"about": "Of an ideal gas that is trapped at every collision, and then either leaves or takes this step, on 15 sites a nm².", "collisions_per_site_and_s_at_10_Pa": [4400.0, 4000.0, 3700.0], "log10_chance_per_collision": {"rev-vdW-DF2": [0.0, 0.0, 0.0], "r²SCAN+rVV10": [0.0, 0.0, 0.0], "optB88-vdW": [0.0, 0.0, 0.0], "RPBE": [-4.2, -4.6, -4.8], "range": [4.2, 4.6, 4.8], "range_without_RPBE": [0.0, 0.0, 0.0]}}}, "in_rev-vdW-DF2": {"apart": {"Ir(Me-amd)(CO)2*": "Ir to 3 Ir and 4 Si; N to 1 Si; C to 1 Si (×2)"}, "along_the_path": {"before": {"eV_against_the_top_on_the_structures_mesh": -1.13, "parting_C2–H3_Å": 1.1, "bonded": "Ir to 3 Si; N to 1 Si"}, "top": {"eV_against_the_top_on_the_structures_mesh": 0.0, "parting_C2–H3_Å": 1.83, "bonded": "Ir to 3 Si; H to 1 Si; N to 1 Si"}, "after": {"eV_against_the_top_on_the_structures_mesh": -0.17, "parting_C2–H3_Å": 2.73, "bonded": "Ir to 3 Si; H to 1 Si; N to 1 Si"}}, "at_the_top": {"bonds_to_the_slab_Å": {"Ir1–Si(l)": [2.39, 2.57, 2.59], "H3–Si(l)": [1.58], "N6–Si(l)": [1.96]}, "own_bonds_Å": {"C2–N6": 1.34, "N6–C7": 1.39, "C7–C8": 1.5, "Ir1–N12": 2.18, "C7–N12": 1.31, "N12–C13": 1.46, "Ir1–C17": 1.93, "C17–O18": 1.15, "Ir1–C19": 1.91, "C19–O20": 1.15}, "bader_charge_e": -1.11, "bader_charges_e": {"Ir1": -0.03, "C2": 0.47, "N6": -1.36, "C7": 0.97, "C8": 0.01, "N12": -1.08, "C13": 0.33, "C17": 0.94, "O18": -1.1, "C19": 0.95, "O20": -1.1}, "work_function_eV": {"the_layer_alone": 5.2, "with_it": 4.09}, "wavenumbers_cm-1": "622i 48 53 55 71 77 84 85 90 113 117 132 146 201 219 240 268 335 380 383 390 409 426 445 477 490 534 541 601 632 731 803 921 964 1001 1055 1075 1120 1153 1256 1314 1355 1383 1404 1414 1434 1438 1453 1534 1553 1984 2013 2925 2927 2982 3010 3011 3058 3060 3127", "structure_Å": "Ir1 0.00 0.00 3.48; C2 1.35 -4.07 3.67; H3 0.95 -5.76 3.06; H4 1.38 -4.48 4.69; H5 2.24 -4.13 3.05; N6 0.46 -3.12 3.36; C7 -0.68 -2.92 4.13; C8 -1.26 -4.09 4.86; H9 -1.03 -5.03 4.34; H10 -2.35 -4.00 4.97; H11 -0.83 -4.14 5.88; N12 -1.17 -1.70 4.19; C13 -2.44 -1.47 4.88; H14 -3.21 -2.18 4.53; H15 -2.32 -1.58 5.97; H16 -2.79 -0.46 4.66; C17 -0.64 1.44 4.59; O18 -0.98 2.31 5.26; C19 1.61 -0.43 4.41; O20 2.56 -0.58 5.06; Si(l) 0.60 -1.91 1.84; Si(l) -1.68 0.90 1.76; Si(l) 0.99 1.26 1.71; Si(l) 0.92 -6.53 1.69"}}, "notes": ["Ir(Me-amd)(CO)2* is bound differently on the clean face (Ir to 3 Ir; C to 1 Ir (×2)), so the two faces' values are of unlike states.", "The two faces' tops are bound in unlike ways, so their difference includes a change of path."], "notes_on_the_results": {"doubts": ["The top moves an atom of the slab or the layer by 1.48 Å, so it doesn't simply lie on the face as that was cut."]}, "run_times": ["a search for a fragment's layers with the learned potential PET-MAD (179 atoms): 1,794 s on 16 vCPUs (AMD EPYC).", "anneals by molecular dynamics, and relaxations with a learned potential, and not DFT (162 atoms): 103 s on one shared H100.", "relaxations with a learned potential, and not DFT (162 atoms): 1 s on one shared H100.", "rev-vdW-DF2 relaxation of a slab in our DFT code, 5 runs (162 atoms): 174 to 349 s each on 16 vCPUs (AMD EPYC, Intel Xeon).", "a run of our DFT code that needed more memory, 3 runs (162 to 182 atoms): 248 to 461 s each on 16 vCPUs (Intel Xeon).", "rev-vdW-DF2 single point on a slab in our DFT code, with a search for lower electronic states, 3 runs (162 to 182 atoms): 625 to 1,292 s each on 32 vCPUs (AMD EPYC, Intel Xeon).", "a search for a fragment's poses with the learned potential PET-MAD (182 atoms): 5,102 s on 16 vCPUs (AMD EPYC).", "a search for a step's saddles with the learned potential PET-MAD, 2 runs (182 atoms): 2,441 to 3,288 s each on 16 vCPUs (AMD EPYC).", "rev-vdW-DF2 search for a saddle and its ends in our DFT code, with the learned potential PET-MAD choosing the steps, 2 runs (182 atoms): 2,700 to 5,096 s each on 16 vCPUs (AMD EPYC, Intel Xeon).", "r²SCAN+rVV10 single point on a slab in our DFT code, with a search for lower electronic states, 2 runs (162 to 182 atoms): 712 to 1,099 s each on 16 vCPUs (AMD EPYC, Intel Xeon).", "optB88-vdW single point on a slab in our DFT code, with a search for lower electronic states, 2 runs (162 to 182 atoms): 249 to 444 s each on 16 vCPUs (AMD EPYC, Intel Xeon).", "RPBE single point on a slab in our DFT code, with a search for lower electronic states, 2 runs (162 to 182 atoms): 132 to 513 s each on 16 vCPUs (AMD EPYC, Intel Xeon).", "rev-vdW-DF2 single point on a slab in our DFT code, with a search for lower electronic states (162 atoms): 105 s on 16 vCPUs (AMD EPYC).", "rev-vdW-DF2 force constants of an adsorbate by finite differences in our DFT code, 4 runs (182 atoms): 1,503 to 4,856 s each on 16 vCPUs (AMD EPYC, Intel Xeon)."]}